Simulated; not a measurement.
{"formula": "SrCaMg2", "space_group": "P4/mmm", "property": "relaxed structure and formation energy", "method": {"name": "r²SCAN", "program": "dft", "known_error": "On alloys and other crystals with few anions or none in our tests, it missed measured formation enthalpies by 0.05 eV per atom and volumes by 1.5% on average. Its competing phases and elements may have used any of our builds. Put on one zero, their energies agreed within 0.13 meV per atom in nine of ten, but about one magnetic run in fifty ended in another state."}, "notes": ["A learned potential took the relaxation's first steps, and DFT finished it. No distortion of lower symmetry was looked for, except any that an order of spins or orbitals brings, so the crystal may be unstable against one.", "The hull is built from a list of measured and predicted phases of these elements, in the same method. Most of those were relaxed by a learned potential and then loosely by DFT, which in a few left the potential's cell as it was.", "The states at the Fermi level are averaged over about 0.1 eV.", "The formation energy is relative to fcc Sr (ferromagnetic in r²SCAN, unlike the real metal; the moments lower that metal by about 8 meV per Sr atom), fcc Ca and hcp Mg."], "structure": {"cell": {"a": 4.091, "c": 8.158}, "sites": [["Sr", "1a", 0, 0, 0], ["Ca", "1b", 0, 0, 0.5], ["Mg", "2h", 0.5, 0.5, 0.2732]], "relaxed_in": "r²SCAN", "before_relaxation": {"source": "a calculated one from the Alexandria database", "space_group": "Pmmm", "cell": {"a": 4.004, "b": 4.173, "c": 8.109}, "sites": [["Sr", "1a", 0, 0, 0], ["Ca", "1c", 0, 0, 0.5], ["Mg", "2t", 0.5, 0.5, 0.2712]]}}, "values": {"formation_energy_eV_per_atom": -0.06, "energy_above_hull_meV_per_atom": 38, "cohesive_energy_eV_per_atom": 1.89, "band_gap_eV": 0.0, "states_at_fermi_level_per_eV_per_atom": 0.86, "unenhanced_sommerfeld_coefficient_mJ_per_K2_per_mol_of_atoms": 2.02, "density_g_per_cm3": 2.14, "volume_Å3_per_atom": 34.14, "magnetic_order": "none", "dimensions_of_bonding": 3, "is_polar": false, "nearest_neighbours_Å": {"Ca–Mg": 3.43, "Sr–Mg": 3.65}, "neighbours": {"Sr": "8 Mg at 3.65 Å, 2 Ca at 4.08 Å and 4 Sr at 4.09 Å", "Ca": "8 Mg at 3.43 Å, 2 Sr at 4.08 Å and 4 Ca at 4.09 Å", "Mg": "4 Ca at 3.43 Å, 4 Sr at 3.65 Å and 1 Mg at 3.70 Å"}, "lowest_mixture_of_other_formulas": [{"formula": "CaMg2", "space_group": "P6_3/mmc", "share_of_atoms": 0.75, "formation_energy_eV_per_atom": -0.131, "structure_is_from": "the Materials Project"}, {"formula": "Sr", "share_of_atoms": 0.25}], "energy_above_that_mixture_meV_per_atom": 38}, "notes_on_the_results": {"notes": ["The crystal's relaxation began in space group Pmmm with 4 atoms in the primitive cell, and ended within 0.03 Å of the higher symmetry of space group P4/mmm.", "No other structure of this formula was found to lie lower.", "No lower state came from starting with parallel or opposed spins."]}, "run_times": {"relaxation_and_ground_state": ["The learned potential PET-MAD, first guess at the structure, which DFT may not use (4 atoms): 11 s on 4 vCPUs (AMD EPYC).", "r²SCAN single point, 12 runs: from 6 s (4 atoms, 216 k-points, light settings) to 16 s (8 atoms, 140 k-points, spin-polarised, light settings) on 4 vCPUs (AMD EPYC), summing to 2.1 min.", "r²SCAN relaxation (4 atoms, 294 k-points, 5 steps): 13 s on 4 vCPUs (AMD EPYC).", "r²SCAN relaxation (4 atoms, 1,568 k-points, 5 steps): 17 s on 16 vCPUs (AMD EPYC).", "r²SCAN single point with band energies (4 atoms, 320 k-points, bands at 290 k-points): 13 s on 4 vCPUs (AMD EPYC).", "Together these used 15 vCPU-minutes."]}}